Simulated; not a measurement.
{"formula": "Y3Si6N11", "space_group": "P4bm", "property": "surface energy and band edges", "of": {"face": "(1 1 1)", "terminations": ["2 N, with 2 Si at 0.19 Å beneath it as cut", "Y, with 2 N at 0.35 Å beneath it as cut"]}, "method": {"name": "r²SCAN on a slab, with HSE06 for the band edges that are marked so", "program": "dft", "known_error": "We haven't tested such a face's values against measurement."}, "notes": ["The cut breaks 9.2 Y–N (2.34 to 2.90 Å) and 5.9 Si–N (1.73 to 1.75 Å) bonds per nm², for the two new faces together.", "The slab's two sides differ, so its energy and stress are their means, and any pair of numbers is in the order of the terminations.", "The slab is bare and stoichiometric. A learned potential (PET-OMat) chose its cut and starting positions, from which r²SCAN relaxed it, with its middle held. A reconstruction may have been missed.", "The remaining notes are on the crystal's structure and ground state.", "The gap in r²SCAN is typically 20 to 30% too narrow, by our tests."], "caution": "Some of these results are doubtful; see the notes after them.", "structure": {"cell": {"a": 9.9, "c": 4.85}, "sites": [["Y", "2a", 0, 0, 0], ["Y", "4c", 0.1826, 0.6826, 0.0128], ["Si", "4c", 0.3809, 0.8809, 0.07], ["Si", "8d", 0.0798, 0.2083, 0.5579], ["N", "2b", 0.5, 0, 0.1012], ["N", "4c", 0.3476, 0.8476, 0.7218], ["N", "8d", 0.0791, 0.2235, 0.2036], ["N", "8d", 0.0793, 0.8189, 0.6799]], "relaxed_in": "r²SCAN", "starting_structure": "a calculated one from the Materials Project", "slab": {"atoms": 200, "thickness_A": 19.9, "surface_cell": {"a": 11.02, "b": 11.02, "gamma": 78.8}}}, "values": {"mean_surface_energy_J_per_m2": 2.04, "ionisation_energy_eV": null, "electron_affinity_eV": null, "mean_tensile_surface_stress_averaged_over_directions_N_per_m": -0.3, "outer_atoms_move_out_from_slab_middle_A": [{"N": 0.03}, {"Y": -0.24}]}, "ground_state": {"method": "r²SCAN", "program": "dft", "energy_above_hull_meV_per_atom": 0, "magnetic_order": "none"}, "notes_on_the_results": {"notes": ["Once relaxed, the slab seems to have an electric field inside, which tilts its levels from one face to the other. So its levels are unreliable, and aren't given as values.", "The slab has a gap of at most 1.0 eV, because its faces have states of their own or charge passes between them. Moments or a larger reconstruction could widen the gap and lower the energy.", "Another cut of this face, which the learned potential puts about as low or lower, wasn't calculated to the end or failed a check."]}, "run_times": {"this_property": ["The learned potential PET-OMat, first guess at the structure, which DFT may not use (40 atoms): 13 s on 4 vCPUs (AMD EPYC).", "The learned potential PET-OMat, screening and relaxations of candidate slabs, 4 runs: from 2.1 min (at most 128 atoms, 1 face) to 9.4 min (at most 128 atoms, 7 faces) on 16 vCPUs, summing to 23 min.", "r²SCAN single point, 18 runs: from 17 s (80 atoms, 6 k-points, cell with vacuum) to 6.4 min (200 atoms, 25 k-points, cell with vacuum) on 16 vCPUs (AMD EPYC), summing to 31 min.", "r²SCAN single point, 3 runs (40 atoms): from 26 s (45 k-points) to 33 s (40 k-points) on 4 vCPUs (AMD EPYC), summing to 88 s.", "r²SCAN relaxation in a fixed cell, 7 runs (cell with vacuum): from 35 s (80 atoms, 8 k-points, 6 steps) to 3.0 min (120 atoms, 24 k-points, 6 steps) on 16 vCPUs (AMD EPYC), summing to 9.9 min.", "r²SCAN single point with band energies, 2 runs (cell with vacuum): 2.1 min (120 atoms, 15 k-points, bands at 22 k-points) and 2.6 min (200 atoms, 9 k-points, bands at 10 k-points) on 16 vCPUs (AMD EPYC).", "r²SCAN single point with band energies, 2 runs (40 atoms, bands at 1 k-point): 14 s (12 k-points) and 29 s (45 k-points) on 4 vCPUs (AMD EPYC).", "HSE06 single point with band energies (40 atoms, 12 k-points, bands at 1 k-point): 26 s on 16 vCPUs (AMD EPYC).", "HSE06 single point, 3 runs (cell with vacuum): from 1.8 min (80 atoms, 6 k-points) to 3.7 min (80 atoms, 10 k-points) on 16 vCPUs (AMD EPYC), summing to 9.2 min.", "Together these used 21 vCPU-hours.", "These runs were for 4 cuts of its faces together."]}}